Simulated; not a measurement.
{"formula": "MgCr2O(PO4)2", "space_group": "Pnma", "property": "relaxed structure and formation energy", "method": {"name": "r²SCAN+U (U = 1 eV on Cr)", "program": "dft", "known_error": "On oxides and halides with a U in our tests, it missed measured formation enthalpies by 0.03 eV per atom and volumes by 1% on average. Its competing phases and elements may have used any of our builds. Put on one zero, their energies agreed within 0.13 meV per atom in nine of ten, but about one magnetic run in fifty ended in another state."}, "notes": ["A learned potential took the relaxation's first steps, and DFT finished it. No distortion of lower symmetry was looked for, except any that an order of spins or orbitals brings, so the crystal may be unstable against one.", "The hull is built from a list of measured and predicted phases of these elements, in the same method. Most of those were relaxed by a learned potential and then loosely by DFT, which in a few left the potential's cell as it was.", "The energies of the metals with a U, and of O₂, F₂ and Cl₂, each have a shift that is fitted to measured formation enthalpies.", "A label such as Cr1 counts that element's sites, in the structure's order.", "The formation energy is relative to hcp Mg, Cr's fitted energy, black P (measured enthalpies usually start from red P or else from white P, which lies higher) and O₂'s fitted energy.", "In our tests on oxides, the gap in r²SCAN with a U missed measured ones by 0.5 eV on average, and was about as often too wide as too narrow.", "r²SCAN+U can choose the wrong magnetic order, or give one to a crystal that really has none."], "caution": "Some of these results are doubtful; see the notes after them.", "values": {"formation_energy_eV_per_atom": -2.573, "energy_above_hull_meV_per_atom": 40, "band_gap_eV": 2.34, "gap_is_direct": true, "least_direct_gap_eV": 2.34, "density_g_per_cm3": 3.6, "volume_Å3_per_atom": 11.0, "magnetic_order": "ferromagnetic", "kind_of_order_is_decided_in_this_method": false, "net_moment_μB_per_formula_unit": 6.0, "dimensions_of_bonding": 3, "is_polar": false, "nearest_neighbours_Å": {"P–O": 1.49, "Cr–O": 1.89, "Mg–O": 2.09}, "neighbours": {"Mg": "7 O (5 at 2.09 to 2.23 and 2 at 2.58 to 2.75 Å)", "Cr1 and Cr2": "6 O at 1.89 to 2.09 Å [CrO₆ octahedron, uneven bonds, angles 73 to 111°]", "P1 and P2": "4 O at 1.49 to 1.56 Å", "O1": "1 P at 1.49 Å and 1 Cr at 1.93 Å (P–O–Cr 164°)", "O2": "3 Cr (1 at 1.89 and 2 at 1.96 Å) and 1 Mg at 2.75 Å", "O3": "1 P at 1.54 Å, 1 Cr at 2.09 Å (P–O–Cr 90°) and 1 Mg at 2.58 Å", "O4, O6 and O7": "1 P at 1.53 to 1.55 Å, 1 Cr at 1.96 to 2.02 Å and 1 Mg at 2.09 to 2.23 Å", "O5": "1 P at 1.56 Å and 2 Cr at 2.00 Å"}, "shortest_distances_of_other_pairs_Å": {"Mg–P": 2.87, "Cr–Cr": 3.11, "Mg–Cr": 3.41}, "lowest_mixture_of_other_formulas": [{"formula": "Mg3Cr4(PO4)6", "space_group": "P-1", "share_of_atoms": 0.881, "formation_energy_eV_per_atom": -2.644, "structure_is_from": "OQMD"}, {"formula": "Cr2O3", "space_group": "R-3c", "share_of_atoms": 0.119, "formation_energy_eV_per_atom": -2.375, "structure_is_from": "the Materials Project"}], "energy_above_that_mixture_meV_per_atom": 40}, "structure": {"cell": {"a": 13.967, "b": 6.223, "c": 7.086}, "sites": [["Mg", "4c", 0.2216, 0.25, 0.0833], ["Cr", "4a", 0, 0, 0], ["Cr", "4c", 0.1241, 0.25, 0.6415], ["P", "4c", 0.3087, 0.25, 0.6112], ["P", "4c", 0.4257, 0.25, 0.1309], ["O", "4c", 0.0021, 0.25, 0.5153], ["O", "4c", 0.056, 0.25, 0.8723], ["O", "4c", 0.2364, 0.25, 0.4469], ["O", "4c", 0.2456, 0.25, 0.7916], ["O", "4c", 0.4733, 0.25, 0.3297], ["O", "8d", 0.1321, 0.5396, 0.1105], ["O", "8d", 0.1444, 0.5611, 0.6201]], "relaxed_in": "r²SCAN+U (U = 1 eV on Cr)", "before_relaxation": {"source": "a calculated one from the Materials Project", "space_group": "Pnma", "cell": {"a": 14.135, "b": 6.312, "c": 7.296}, "sites": [["Mg", "4c", 0.2255, 0.25, 0.0822], ["Cr", "4a", 0, 0, 0], ["Cr", "4c", 0.1228, 0.25, 0.6441], ["P", "4c", 0.307, 0.25, 0.6117], ["P", "4c", 0.4281, 0.25, 0.1351], ["O", "4c", 0.0027, 0.25, 0.5103], ["O", "4c", 0.0535, 0.25, 0.8715], ["O", "4c", 0.233, 0.25, 0.454], ["O", "4c", 0.2461, 0.25, 0.7917], ["O", "4c", 0.4766, 0.25, 0.3289], ["O", "8d", 0.1343, 0.5401, 0.1061], ["O", "8d", 0.1425, 0.5628, 0.626]]}}, "notes_on_the_results": {"notes": ["Through its 7 O, Mg shares edges with 3 Cr and 1 P, and corners with 3 Cr and 4 P. Through its 6 O, Cr1 shares edges with 2 Mg and 2 Cr, and corners with 2 Cr (Cr–O–Cr 127°) and 4 P. Through its 6 O, Cr2 shares edges with 1 Mg and 1 P, and corners with 3 Mg, 2 Cr (Cr–O–Cr 127°) and 3 P. Through its 4 O, P1 shares an edge with 1 Cr, and corners with 4 Mg and 2 Cr. Through its 4 O, P2 shares an edge with 1 Mg, and corners with 5 Cr.", "No other structure of this formula was found to lie lower.", "The magnetic order is undecided, since the lowest states are too close to rank with confidence.", "Occupations of the d shells' natural orbitals, out of 1 for each spin, with U = 1 eV on Cr: Cr1, majority 0.98 × 3, 0.34, 0.26 and minority 0.24, 0.20, 0.10, 0.07 × 2; Cr2, majority 0.98 × 2, 0.97, 0.31, 0.27 and minority 0.24, 0.22, 0.09 × 2, 0.08.", "The band gap is direct, at Γ. Both edges of the gap belong to the majority spin. The valence bands are as high at the zone-boundary point k = (0.5, 0, 0.5), to within 0.01 eV. Here k is in the reciprocal axes of the conventional cell."]}, "run_times": {"relaxation_and_ground_state": ["The learned potential PET-OMat, first guess at the structure, which DFT may not use (56 atoms): 18 s on 4 vCPUs (AMD EPYC).", "r²SCAN+U single point, 40 runs (spin-polarised): from 13 s (56 atoms, 18 k-points, light settings) to 98 s (112 atoms, 32 k-points) on 16 vCPUs (AMD EPYC), summing to 17 min.", "r²SCAN+U single point (56 atoms, 18 k-points, light settings): 28 s on 4 vCPUs (AMD EPYC).", "r²SCAN+U relaxation (56 atoms, 18 k-points, spin-polarised, 7 steps): 21 s on 16 vCPUs (AMD EPYC).", "r²SCAN+U single point with band energies, 2 runs (56 atoms, 64 k-points, spin-polarised): 54 s (bands at 48 k-points) and 57 s (bands at 16 k-points) on 16 vCPUs (AMD EPYC).", "Together these used 5.1 vCPU-hours."]}}